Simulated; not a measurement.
{"fragment": "CH3NH2", "formula": "CH5N", "face": "ScSi(010)", "about": "Part of a network of reactions for the thermal atomic layer deposition of ScSi on itself. The slab was cut from the crystal at rev-vdW-DF2's lattice (a = 3.975, b = 9.870, c = 3.658 Å), and is 7.6 Å thick, with its lowest 50% of atoms held and Sc and Si outermost. In rev-vdW-DF2 it had the lowest surface energy of 26 endings of 9 low-index faces that aren't polar, each in its smallest cell, at chemical potentials midway between those of the film's equilibria with its two neighbouring solids. In rev-vdW-DF2's tests of this slab with Cl, CO and an adatom, a finer k-mesh than the energies' moved an energy of adsorption by up to 0.01 eV (0.6%), a wider cell (where the site was the same) by 0.007 eV (0.3%), and more held layers by 0.02 eV (1.1%), where the percentages are of those energies' mean size. Its low work function can bring the program's warning of density in the vacuum, but 7.5 Å more vacuum moved the energies of HN(CH₃)₂, CH₃ and Br by at most 0.001 eV (0.1% of their binding).", "method": "Plane-wave PAW DFT. rev-vdW-DF2 made the structures and vibrations, from starts that learned potentials proposed, and r²SCAN+rVV10, optB88-vdW and RPBE are single points on those structures. optB88-vdW is close kin to rev-vdW-DF2, so their agreement shows little, and RPBE has no dispersion, so it binds large fragments too weakly. A star marks what is adsorbed. Each fragment is alone in its cell on a clean face, where a film that grows is crowded and rough. Energies are electronic, with no zero-point energy unless they say so. The slab is Sc32Si32, with its lowest 32 atoms held, in a cell of 1.16 nm² by 25 Å, with a dipole correction. Its k-mesh is 2×2 shifted for structures and 3×3 for energies, which are extrapolated from a Gaussian smearing of 0.2 eV. Each energy had a search for lower electronic states. rev-vdW-DF2's also tested for a magnet, and the other methods have spin only where it found one. Free molecules and solids were relaxed in rev-vdW-DF2 too, in cells and meshes of their own, and each method has one cutoff for them and the slab. Atoms count as bonded within 1.22 times the sum of their covalent radii plus 0.1 Å, and hollows of different stacking aren't told apart. Wavenumbers are with the slab held still, so by the reduced mass the stretch of a bond to one of its atoms is too low, by up to about half where that atom is much the lighter.", "search": "The learned potential PET-MAD relaxed 40 starts, which were made by docking it at random sites. It then tried 16 changes to the lowest. Another learned potential relaxed 96 more starts. DFT relaxed 4 of the proposed structures.", "known_errors": ["Against 9 binding energies of H, O and small molecules on Ru, Rh and Ir, derived from measurements, the mean absolute error was 0.33 eV (29% of the mean size) in rev-vdW-DF2, 0.49 (43%) in r²SCAN+rVV10, 0.33 (29%) in optB88-vdW and 0.29 (25%) in RPBE. In rev-vdW-DF2, all of them were too strong. RPBE's error is mostly that of NH₃ and two alkanes, which it binds too weakly or not at all. In rev-vdW-DF2, 7 differences between them of over 0.2 eV (0.61 on average) were 25% off, and 100% had the right sign. So rev-vdW-DF2 missed our pass mark (0.2 eV and 25%, with differences under 50% off and 85% right in sign). Trends between faces are barely tested. No measured case had a halogen, a precursor or a large ligand, or was on Mo or a compound.", "A random 75 early fragments were searched again, about three times as hard and from another seed. In rev-vdW-DF2 that found a state over 0.1 eV lower (3% of a mean formation energy) in 6 of them, by at most 0.8 eV. The larger ones among them had had about 50 to 65 starts on PET-MAD, where later ones have 112."], "adsorption_energy_eV": {"reaction": "CH3NH2(g) → CH3NH2*", "rev-vdW-DF2": -1.17, "r²SCAN+rVV10": -1.23, "optB88-vdW": -1.21, "RPBE": -0.66, "range": "0.57 eV, 53% of their mean size (0.06 eV without RPBE)", "signs": "agree"}, "formation_energy_eV": {"reaction": "CH4(g) + NH3(g) → CH3NH2* + H2(g)", "rev-vdW-DF2": -0.13, "r²SCAN+rVV10": -0.08, "optB88-vdW": -0.18, "RPBE": 0.5, "range": "0.68 eV, 306% of their mean size (0.10 eV without RPBE)", "signs": "differ, but only by RPBE's"}, "desorption": {"about": "Whole, by detailed balance with an ideal gas, assuming that every collision sticks with no barrier, on 15 sites a nm². It may react sooner. The adsorbate's atoms vibrate harmonically on a rigid slab, with imaginary modes and those under 50 cm⁻¹ raised to that, which understates the entropy of what is loosely bound.", "°C": [200, 300, 400], "rev-vdW-DF2_zero_point_change_on_adsorbing_eV": 0.06, "free_energy_of_adsorption_at_10_Pa_eV": {"rev-vdW-DF2": [0.02, 0.25, 0.48], "r²SCAN+rVV10": [-0.04, 0.19, 0.42], "optB88-vdW": [-0.02, 0.21, 0.44], "RPBE": [0.53, 0.77, 1.0]}, "log10_rate_constant_per_s": {"rev-vdW-DF2": [4.4, 6.4, 7.7], "r²SCAN+rVV10": [3.8, 5.8, 7.3], "optB88-vdW": [3.9, 6.0, 7.4], "RPBE": [9.9, 10.9, 11.5], "range": [6.1, 5.1, 4.2], "range_without_RPBE": [0.6, 0.6, 0.4]}}, "in_rev-vdW-DF2": {"bonded": "N to 1 Sc", "bonds_to_the_slab_Å": {"N5–Sc(s)": [2.33]}, "own_bonds_Å": {"C1–H2": 1.1, "C1–H3": 1.1, "C1–H4": 1.1, "C1–N5": 1.48, "N5–H6": 1.03, "N5–H7": 1.03}, "bader_charge_e": -0.05, "bader_charges_e": {"C1": 0.3, "H2": -0.0, "H3": 0.01, "H4": 0.01, "N5": -1.07, "H6": 0.35, "H7": 0.35}, "work_function_eV": {"clean": 2.93, "with_it": 2.48}, "d_band_centre_of_the_bonded_atoms_when_clean_eV": 1.38, "largest_move_of_a_slab_atom_Å": 0.07, "wavenumbers_cm-1": "49 61 85 155 197 275 462 926 962 1005 1163 1291 1401 1452 1454 1576 2922 2992 3013 3316 3388", "poses_and_their_eV_above_it_on_the_structures_mesh": [["N to 1 Sc", 0.0], ["N to 1 Sc", 0.02]], "structure_Å": "C1 0.00 0.00 3.20; H2 -0.13 -0.14 4.29; H3 -0.26 1.04 2.94; H4 1.05 -0.17 2.94; N5 -0.84 -0.91 2.40; H6 -0.62 -1.89 2.61; H7 -1.83 -0.78 2.62; Sc(s) -0.75 -0.81 0.07"}, "run_times": ["a search for a fragment's poses with the learned potential PET-MAD (71 atoms): 123 s on 16 vCPUs (Intel Xeon).", "relaxations with a learned potential, and not DFT (71 atoms): 8 s on one shared H100.", "rev-vdW-DF2 relaxation of a slab, 5 runs (64 to 71 atoms): 62 to 574 s each on 16 vCPUs (AMD EPYC, Intel Xeon).", "rev-vdW-DF2 single point on a slab, with a search for lower electronic states, 3 runs (64 to 71 atoms): 26 to 488 s each on 16 vCPUs (AMD EPYC, Intel Xeon).", "r²SCAN+rVV10 single point on a slab, with a search for lower electronic states, 2 runs (64 to 71 atoms): 99 to 155 s each on 16 vCPUs (AMD EPYC, Intel Xeon).", "optB88-vdW single point on a slab, with a search for lower electronic states, 2 runs (64 to 71 atoms): 34 to 89 s each on 16 vCPUs (AMD EPYC, Intel Xeon).", "RPBE single point on a slab, with a search for lower electronic states, 2 runs (64 to 71 atoms): 48 to 49 s each on 16 vCPUs (AMD EPYC, Intel Xeon).", "rev-vdW-DF2 force constants of an adsorbate by finite differences in the DFT code, 2 runs (71 atoms): 225 to 775 s each on 16 vCPUs (AMD EPYC, Intel Xeon)."]}